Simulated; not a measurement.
{"formula": "Mn2Fe3Ti(PO4)6", "space_group": "P1", "property": "electric field gradients and quadrupole couplings", "method": {"name": "r²SCAN+U (U = 1.7 eV on Mn, 2.5 eV on Fe and 1.4 eV on Ti)", "program": "dft", "known_error": "In our tests on 74 crystals, none a known magnet or with a U, 83 quadrupole couplings lay typically 10% from the measured ones, but small ones can be far off, and in four salts with nearly degenerate d orbitals Fe's Mössbauer splittings were mostly 1.6 to 3 times too large."}, "notes": ["The gradients are for atoms at rest. Vzz is the tensor's principal value of largest size. A coupling is the size of eQVzz/h, for the isotope's tabulated quadrupole moment Q (Stone, IAEA, INDC(NDS)-0833, 2021). A site's number counts its element's sites in the structure's order.", "The gradients are those of the magnetic state, whose order, uneven filling of the orbitals or slight distortion can give a site a gradient or an asymmetry that the structure's symmetry forbids. Where it makes a site's atoms differ, the largest is given. An NQR line leaves out the hyperfine field of that order, which would split it.", "The remaining notes are on the crystal's structure and ground state.", "In our tests on oxides, the gap in r²SCAN with a U missed measured ones by 0.5 eV on average, and was about as often too wide as too narrow.", "r²SCAN+U can choose the wrong magnetic order, or give one to a crystal that really has none.", "With a U, an order of the d orbitals can distort a crystal far more than it really does."], "caution": "Some of these results are doubtful; see the notes after them.", "values": {"sites": {"Mn1": {"Vzz_1e21_V_per_m2": -6.0, "asymmetry": 0.68, "Vzz_axis": "towards a neighbouring O", "isotope": "55Mn", "quadrupole_coupling_size_MHz": 47.9, "highest_NQR_line_MHz": 13.4}, "Mn2": {"Vzz_1e21_V_per_m2": -3.83, "asymmetry": 0.47, "Vzz_axis": "at 30° to its shortest bond (to O)", "isotope": "55Mn", "quadrupole_coupling_size_MHz": 30.6, "highest_NQR_line_MHz": 8.81}, "Fe1": {"Vzz_1e21_V_per_m2": 2.48, "asymmetry": 0.86}, "Fe2": {"Vzz_1e21_V_per_m2": 2.88, "asymmetry": 0.62}, "Fe3": {"Vzz_1e21_V_per_m2": 2.4, "asymmetry": 0.88}, "Ti": {"Vzz_1e21_V_per_m2": 1.95, "asymmetry": 0.65, "isotope": "49Ti", "quadrupole_coupling_size_MHz": 11.7, "highest_NQR_line_MHz": 2.39}, "P1": {"Vzz_1e21_V_per_m2": 1.86, "asymmetry": 0.75}, "P2": {"Vzz_1e21_V_per_m2": 1.64, "asymmetry": 0.22}, "P3": {"Vzz_1e21_V_per_m2": 2.05, "asymmetry": 0.48}, "P4": {"Vzz_1e21_V_per_m2": 2.04, "asymmetry": 0.57}, "P5": {"Vzz_1e21_V_per_m2": 1.97, "asymmetry": 0.53}, "P6": {"Vzz_1e21_V_per_m2": 1.78, "asymmetry": 0.66}, "O1": {"Vzz_1e21_V_per_m2": -10.2, "asymmetry": 0.98, "isotope": "17O", "quadrupole_coupling_size_MHz": 6.3, "highest_NQR_line_MHz": 1.67}, "O2": {"Vzz_1e21_V_per_m2": 9.35, "asymmetry": 0.71, "isotope": "17O", "quadrupole_coupling_size_MHz": 5.79, "highest_NQR_line_MHz": 1.61}, "O3": {"Vzz_1e21_V_per_m2": 9.68, "asymmetry": 0.16, "isotope": "17O", "quadrupole_coupling_size_MHz": 5.99, "highest_NQR_line_MHz": 1.79}, "O4": {"Vzz_1e21_V_per_m2": 10.2, "asymmetry": 0.2, "isotope": "17O", "quadrupole_coupling_size_MHz": 6.31, "highest_NQR_line_MHz": 1.88}, "O5": {"Vzz_1e21_V_per_m2": 9.67, "asymmetry": 0.55, "isotope": "17O", "quadrupole_coupling_size_MHz": 5.98, "highest_NQR_line_MHz": 1.7}, "O6": {"Vzz_1e21_V_per_m2": 10.2, "asymmetry": 0.98, "isotope": "17O", "quadrupole_coupling_size_MHz": 6.31, "highest_NQR_line_MHz": 1.67}, "O7": {"Vzz_1e21_V_per_m2": 9.96, "asymmetry": 0.1, "isotope": "17O", "quadrupole_coupling_size_MHz": 6.17, "highest_NQR_line_MHz": 1.85}, "O8": {"Vzz_1e21_V_per_m2": 10.6, "asymmetry": 0.1, "isotope": "17O", "quadrupole_coupling_size_MHz": 6.55, "highest_NQR_line_MHz": 1.96}, "O9": {"Vzz_1e21_V_per_m2": 9.35, "asymmetry": 0.62, "isotope": "17O", "quadrupole_coupling_size_MHz": 5.79, "highest_NQR_line_MHz": 1.63}, "O10": {"Vzz_1e21_V_per_m2": 9.87, "asymmetry": 0.58, "isotope": "17O", "quadrupole_coupling_size_MHz": 6.11, "highest_NQR_line_MHz": 1.73}, "O11": {"Vzz_1e21_V_per_m2": 9.84, "asymmetry": 0.13, "isotope": "17O", "quadrupole_coupling_size_MHz": 6.09, "highest_NQR_line_MHz": 1.82}, "O12": {"Vzz_1e21_V_per_m2": 9.89, "asymmetry": 0.16, "isotope": "17O", "quadrupole_coupling_size_MHz": 6.12, "highest_NQR_line_MHz": 1.83}, "O13": {"Vzz_1e21_V_per_m2": 9.62, "asymmetry": 0.54, "isotope": "17O", "quadrupole_coupling_size_MHz": 5.95, "highest_NQR_line_MHz": 1.7}, "O14": {"Vzz_1e21_V_per_m2": 9.54, "asymmetry": 0.64, "isotope": "17O", "quadrupole_coupling_size_MHz": 5.91, "highest_NQR_line_MHz": 1.66}, "O15": {"Vzz_1e21_V_per_m2": 10.5, "asymmetry": 0.13, "isotope": "17O", "quadrupole_coupling_size_MHz": 6.47, "highest_NQR_line_MHz": 1.93}, "O16": {"Vzz_1e21_V_per_m2": 9.45, "asymmetry": 0.05, "isotope": "17O", "quadrupole_coupling_size_MHz": 5.85, "highest_NQR_line_MHz": 1.75}, "O17": {"Vzz_1e21_V_per_m2": -10.2, "asymmetry": 0.97, "isotope": "17O", "quadrupole_coupling_size_MHz": 6.33, "highest_NQR_line_MHz": 1.68}, "O18": {"Vzz_1e21_V_per_m2": 9.59, "asymmetry": 0.56, "isotope": "17O", "quadrupole_coupling_size_MHz": 5.93, "highest_NQR_line_MHz": 1.69}, "O19": {"Vzz_1e21_V_per_m2": 10.1, "asymmetry": 0.2, "isotope": "17O", "quadrupole_coupling_size_MHz": 6.25, "highest_NQR_line_MHz": 1.86}, "O20": {"Vzz_1e21_V_per_m2": 9.59, "asymmetry": 0.06, "isotope": "17O", "quadrupole_coupling_size_MHz": 5.94, "highest_NQR_line_MHz": 1.78}, "O21": {"Vzz_1e21_V_per_m2": 9.24, "asymmetry": 0.77, "isotope": "17O", "quadrupole_coupling_size_MHz": 5.72, "highest_NQR_line_MHz": 1.57}, "O22": {"Vzz_1e21_V_per_m2": -10.2, "asymmetry": 0.96, "isotope": "17O", "quadrupole_coupling_size_MHz": 6.34, "highest_NQR_line_MHz": 1.69}, "O23": {"Vzz_1e21_V_per_m2": 10.5, "asymmetry": 0.12, "isotope": "17O", "quadrupole_coupling_size_MHz": 6.53, "highest_NQR_line_MHz": 1.95}, "O24": {"Vzz_1e21_V_per_m2": 10.4, "asymmetry": 0.15, "isotope": "17O", "quadrupole_coupling_size_MHz": 6.46, "highest_NQR_line_MHz": 1.93}}}, "structure": {"cell": {"a": 8.408, "b": 8.43, "c": 8.569, "alpha": 119.21, "beta": 90.99, "gamma": 118.93}, "sites": [["Mn", "1a", 0, 0, 0], ["Mn", "1a", 0.4991, 0.0021, 0.5034], ["Fe", "1a", 0.1436, 0.7007, 0.8471], ["Fe", "1a", 0.3602, 0.2922, 0.6478], ["Fe", "1a", 0.8591, 0.2967, 0.1509], ["Ti", "1a", 0.6423, 0.7075, 0.3532], ["P", "1a", 0.0422, 0.7965, 0.2465], ["P", "1a", 0.2522, 0.5049, 0.4582], ["P", "1a", 0.4506, 0.2064, 0.9605], ["P", "1a", 0.5524, 0.7898, 0.0391], ["P", "1a", 0.7526, 0.4922, 0.5414], ["P", "1a", 0.961, 0.1978, 0.7491], ["O", "1a", 0.0417, 0.8289, 0.0812], ["O", "1a", 0.0914, 0.3218, 0.2644], ["O", "1a", 0.1151, 0.1699, 0.6813], ["O", "1a", 0.1925, 0.6315, 0.613], ["O", "1a", 0.2394, 0.9711, 0.4012], ["O", "1a", 0.25, 0.0386, 0.9537], ["O", "1a", 0.3246, 0.3983, 0.509], ["O", "1a", 0.3929, 0.8141, 0.9958], ["O", "1a", 0.4123, 0.6785, 0.4319], ["O", "1a", 0.4353, 0.1662, 0.7647], ["O", "1a", 0.4979, 0.4339, 0.1166], ["O", "1a", 0.5153, 0.5707, 0.8899], ["O", "1a", 0.5728, 0.8335, 0.2388], ["O", "1a", 0.5932, 0.3185, 0.563], ["O", "1a", 0.6057, 0.1799, 0.0098], ["O", "1a", 0.6811, 0.5992, 0.4831], ["O", "1a", 0.7534, 0.9665, 0.0525], ["O", "1a", 0.76, 0.0178, 0.5938], ["O", "1a", 0.8197, 0.3762, 0.3894], ["O", "1a", 0.8816, 0.8155, 0.3162], ["O", "1a", 0.9128, 0.6824, 0.7341], ["O", "1a", 0.9539, 0.1678, 0.9169], ["O", "1a", 0.9976, 0.4186, 0.8119], ["O", "1a", 0.999, 0.5715, 0.1743]], "relaxed_in": "r²SCAN+U (U = 1.7 eV on Mn, 2.5 eV on Fe and 1.4 eV on Ti)", "starting_structure": "a calculated one from the Materials Project"}, "ground_state": {"method": "r²SCAN+U", "program": "dft", "energy_above_hull_meV_per_atom": 27, "magnetic_order": "ferrimagnetic", "kind_of_order_is_decided_in_this_method": false}, "notes_on_the_results": {"notes": ["By Löwdin's projections, Mn1's d orbitals hold 4.93 electrons, and dxy + dx²−y² − (dxz + dyz)/2 − dz² is −0.34, with z along the axis of Vzz; Mn2's d orbitals hold 5.17 electrons, and dxy + dx²−y² − (dxz + dyz)/2 − dz² is −0.01, with z along the axis of Vzz. These counts move charge from anions to cations, so they compare only between sites with like neighbours, and to about 0.03 electron. A positive imbalance makes Vzz more positive, but uneven p orbitals, which aren't counted, often outweigh it.", "Where the asymmetry is near 1, Vzz's sign and axis say little.", "The remaining notes are on the crystal's structure and ground state.", "The crystal's relaxation began in space group R3 with 36 atoms in the primitive cell, and didn't keep that symmetry.", "The magnetic order is undecided, since the lowest states are too close to rank with confidence.", "The electrons with a U may settle in several states, and this is the lowest that a search found in this cell."]}, "run_times": {"this_property": ["r²SCAN+U single point with electric field gradients (72 atoms, 108 k-points, spin-polarised): 14 min on 32 vCPUs (AMD EPYC).", "r²SCAN+U single point with electric field gradients (72 atoms, 75 k-points, spin-polarised): 20 min on 16 vCPUs (AMD EPYC).", "r²SCAN+U single point (72 atoms, 108 k-points, spin-polarised): 15 min on 32 vCPUs (AMD EPYC).", "Together these used 21 vCPU-hours."]}}